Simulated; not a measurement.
{"formula": "Ca3Co4Ga4", "space_group": "I-43m", "property": "orbital make-up of the electronic states", "method": {"name": "r²SCAN, with Löwdin's projections of the states", "program": "our DFT code", "known_error": "In our tests on 61 crystals, our DFT code and VASP agreed within 0.05 eV on a centre and 1 point on a share nine times in ten, but another choice of orbitals often changes a share by 10 to 60% of itself, and typically moves a centre by 0.1 eV, or by 0.3 for an early metal's d and 0.7 for a metal's p."}, "notes": ["Our DFT code projects the states on free atoms' orbitals, made orthogonal by Löwdin's method, and our own script averages over energy, so counts and shares are approximate.", "A shell's centre is the mean energy of the middle 80% of its filled states, over all its element's atoms, and its marks are the means around their 10% and 90% points. Its count includes its share of the bonds, so a formally empty shell has one too.", "Energies are from the Fermi level, and states are counted down to −12 eV, or −17 for Ga 4s and Ga 4p. A shell may have gaps between its marks, so its centre is a mean and needn't be a level. Weight in a distant band can pull a mark far out, and the centre too.", "Densities of states are of both spins, and are converged to about 5%, except beside narrow peaks and in dips. Those at the Fermi level are averaged over about 0.1 eV, so beside a steep edge they take in its tail.", "The rest of the states lies in shells that aren't named, such as most elements' outer s, or in no orbital, as between the atoms. Most metals' empty p shells aren't projected on, so their neighbours' counts and shares take in part of that weight.", "The empty d shell of Ca is projected on for the shares, and not for the counts.", "The d shell of Ca is wide enough to take in part of the neighbours' states, so its weight at the Fermi level can be too high.", "The remaining notes are on the crystal's structure and ground state.", "r²SCAN puts the magnetic metals Cr, Fe and Co too low in energy beside many of their compounds, so one that has been made can seem unstable, most of all where that element is among its competing phases.", "r²SCAN can give a metal moments that are too large, or that the real one lacks, and can choose the wrong order."], "caution": "The crystal's structure or ground state is in some doubt; see the notes after the results.", "structure": {"cell": {"a": 7.376}, "sites": [["Ca", "6b", 0, 0.5, 0.5], ["Co", "8c", 0.1168, 0.1168, 0.1168], ["Ga", "8c", 0.301, 0.301, 0.301]], "relaxed_in": "r²SCAN", "starting_structure": "a calculated one, made by putting other elements into a structure from the Materials Project or the Crystallography Open Database and relaxing it with the learned potential PET-OMat"}, "values": {"filled_shells": {"Co 3d": {"electrons_per_atom": 7.9, "centre_eV": -2.1, "lower_mark_eV": -3.8, "upper_mark_eV": -0.7}, "Ga 4s": {"electrons_per_atom": 1.5, "centre_eV": -6.43, "lower_mark_eV": -8.0, "upper_mark_eV": -2.7}, "Ga 4p": {"electrons_per_atom": 2.8, "centre_eV": -2.28, "lower_mark_eV": -4.8, "upper_mark_eV": -0.6}}, "states_at_the_fermi_level_per_eV_per_atom": 0.28, "mean_states_per_eV_per_atom_in_ranges_from_the_fermi_level": {"−1.5 to 0 eV": 0.94, "−0.3 to 0 eV": 0.43, "0 to 0.3 eV": 0.48, "0 to 1.5 eV": 0.6}, "shares_at_the_fermi_level_percent": {"Co 3d": 49, "Ga 4p": 26, "Ca 3d": 13, "Ga 4s": 3, "the rest": 9}, "states_at_the_fermi_level_per_eV_per_atom_of_its_element": {"Ca 3d": 0.13, "Co 3d": 0.39, "Ga 4s": 0.027, "Ga 4p": 0.2}}, "ground_state": {"method": "r²SCAN", "program": "our DFT code", "energy_above_hull_meV_per_atom": 72, "magnetic_order": "antiferromagnetic"}, "notes_on_the_results": {"notes": ["Within 1.5 eV of the Fermi level the density of states, per eV and atom and averaged over about 0.1 eV, is highest (1.30) at −1.30 eV. Within 1.5 eV of the Fermi level it is lowest (0.28) at the Fermi level.", "The remaining notes are on the crystal's structure and ground state.", "In its magnetic order, a distortion strains the crystal by up to 0.9% and shifts atoms by up to 0.07 Å, which is averaged out in the structure that is given."]}, "run_times": {"this_property": ["Our DFT code, r²SCAN single point with density of states, 2 runs (11 atoms, 7×7×7 k-mesh, 13×13×13 k-mesh for the density of states, spin-polarised): 1.8 to 4.8 min each on 16 vCPUs.", "Of these, the runs added for the analysis of the shells (methods run: r²SCAN) used 29 vCPU-minutes.", "Of these, the runs added for the analysis of the Fermi level (methods run: r²SCAN) used 77 vCPU-minutes.", "A calculation may also rest on runs that weren't added for it."]}}